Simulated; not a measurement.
{"formula": "Ba3ThSe7", "space_group": "Imm2", "property": "the gap and the moments in HISS, a hybrid with two range separations", "method": {"name": "a middle-range hybrid, starting from the crystal as relaxed in r²SCAN+rVV10", "program": "dft", "run_in": "HISS", "in_general": "HISS has exact exchange only at middle range (Lucero et al., 2012). Spin–orbit coupling and zero-point motion are left out. Allowing for those, in our tests it usually beat HSE06 in main-group semiconductors above 1.5 eV (tetrahedral ones mostly within 0.3), copper and silver halides, and wide-gap ionic crystals, though there it stays too narrow. Narrower gaps were too wide, and transition-metal oxides' by up to 3 eV. The DFT code gives the levels and the moments, and our own scripts find the band edges among them.", "caveats": ["The authors of HISS fitted its three parameters partly to the band gaps of a small set of solids, and this crystal may have been among them."]}, "notes": ["The DFT code calculated the crystal as relaxed in r²SCAN+rVV10, with no atom moved, in HISS, which has exact exchange only at middle range, on PBE: at most 36%, where two electrons are 0.8 Å apart, and none where they meet or are far apart."], "structure": {"cell": {"a": 5.825, "b": 12.484, "c": 9.534}, "sites": [["Ba", "2a", 0, 0, 0], ["Ba", "4d", 0, 0.2605, 0.2917], ["Th", "2b", 0, 0.5, 0.9072], ["Se", "2a", 0, 0, 0.3493], ["Se", "4c", 0.2955, 0, 0.699], ["Se", "4d", 0, 0.2664, 0.9479], ["Se", "4d", 0, 0.4046, 0.6113]], "relaxed_in": "r²SCAN+rVV10", "starting_structure": "a calculated one from the Materials Project"}, "values": {"band_gap_by_HISS_in_eV": 2.11, "excess_of_the_least_direct_gap_over_the_band_gap_by_HISS_in_eV": 0.02}, "notes_on_the_results": {"notes": ["Band gap (HISS): 2.11 eV, indirect, from a point near k = (0.51, 0, 0) to the zone-boundary point k = (0.5, 0.5, 0). At their nearest, the two edges' k-points lie 0.25 Å⁻¹ apart. The least direct gap is 2.13 eV, at a point near k = (0.51, 0, 0). r²SCAN+rVV10's own gap is 1.18 eV, and its least direct gap is 1.19 eV. Here k is in the reciprocal axes of the conventional cell."]}, "run_times": {"this_calculation": ["HISS single point with band energies (11 atoms, 45 k-points, bands at 8 k-points): 3.5 min on 16 vCPUs (AMD EPYC)."]}}